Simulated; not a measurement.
{"formula": "Co2Ni3Pt", "space_group": "R-3m", "property": "magnetic ground state among collinear orders", "method": {"name": "r²SCAN", "program": "dft", "known_error": "On metals of V to Ni other than oxides and halides in our tests, it told rightly whether a magnet has a net moment or is an antiferromagnet in 82 of 96, made strong magnets' net moments 14% too large on average, and gave moments to 13 of 22 that have no magnetic order. Its competing phases and elements may have used any of our builds. Put on one zero, their energies agreed within 0.13 meV per atom in nine of ten, but about one magnetic run in fifty ended in another state."}, "notes": ["The moments are spins alone, and a site's is that within a sphere whose radius is about 0.4 of its atom's shortest bond.", "A label such as Co1 counts that element's sites, in the structure's order.", "The values with spin–orbit coupling rest on a further run, with no atom moved and the spins started along c. All the others leave it out.", "Moments that are too large can reverse the polarisation's sign, as they do in iron.", "r²SCAN puts the magnetic metals Cr, Fe and Co too low in energy beside many of their compounds, so one that has been made can seem unstable, most of all where that element is among its competing phases.", "In our tests r²SCAN made most magnetic metals' net moments too large, a few by over half. A weak moment can be several times too large, and even a large one may not be real."], "caution": "Some of these results are doubtful; see the notes after them.", "values": {"magnetic_order": "ferromagnetic", "kind_of_order_is_decided_in_this_method": true, "net_moment_μB_per_formula_unit": 6.53, "magnetisation_T": 1.1, "site_moments_μB": {"Co1": 2.09, "Co2": 2.06, "Ni": 0.83, "Pt": 0.35}, "spin_polarisation_at_fermi_level_percent": -69, "with_spin_orbit": {"sizes_of_spin_moments_μB": {"Co": 2.07, "Ni": 0.83, "Pt": 0.35}, "net_spin_moment_μB_per_formula_unit": 6.5}, "without_it_on_the_same_k_points": {"sizes_of_spin_moments_μB": {"Co": 2.07, "Ni": 0.83, "Pt": 0.35}, "net_spin_moment_μB_per_formula_unit": 6.52}, "list_of_orders": [{"order": "parallel spins", "energy_meV_per_magnetic_atom": 0}, {"order": "spins opposed in none of the Co2–Ni pairs at 2.50 Å, none of the Co1–Ni pairs at 2.51 Å and half of the Ni–Ni pairs at 2.63 Å", "energy_meV_per_magnetic_atom": 14.2}, {"order": "spins opposed in none of the Co2–Ni pairs at 2.50 Å, none of the Co1–Ni pairs at 2.51 Å and all of the Ni–Ni pairs at 2.63 Å", "energy_meV_per_magnetic_atom": 25}]}, "structure": {"cell": {"a": 5.056, "c": 18.763}, "sites": [["Co", "3a", 0, 0, 0], ["Co", "9e", 0.5, 0, 0], ["Ni", "18h", 0.1647, 0.8353, 0.5585], ["Pt", "6c", 0, 0, 0.2215]], "relaxed_in": "r²SCAN", "starting_structure": "a calculated one from the Alexandria database"}, "ground_state": {"method": "r²SCAN", "program": "dft", "energy_above_hull_meV_per_atom": 35}, "notes_on_the_results": {"notes": ["By their coarse meshes of k-points, the list's energies can be several meV off.", "The polarisation is averaged over about 0.1 eV, and is negative since it favours the minority spin.", "This is the lowest state found from 15 collinear starts. The list's distances and energies, per Co or Ni atom, are from rougher runs with fewer k-points, on the structure relaxed from parallel spins. With the two compared states relaxed and with the full k-points, the best other state of short period (spins opposed in none of the Co2–Ni pairs at 2.50 Å, none of Co1–Ni at 2.51 Å and all of Ni–Ni at 2.63 Å) lies 24 meV per Co or Ni atom higher. An order that turns over less often, as with two layers up and two down, or unevenly, as with one spin in four, lies closer to parallel spins, at +12.4 meV per Co or Ni atom with the full k-points, but isn't counted as the best other state. The list leaves out further states, from +90 up."]}}